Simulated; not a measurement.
{"formula": "Mg3V2Si4O14", "space_group": "C2/c", "property": "orbital make-up of the electronic states", "method": {"name": "r²SCAN+U (U = 1 eV on V), with Löwdin's projections of the states", "program": "our DFT code", "known_error": "In our tests on eleven compounds of Cr to Ni, VASP's U, which acts on other orbitals than our DFT code's, gave the d states 1 to 9 points more of the valence edge, in one made the lowest empty state another band's, and moved the d states' centre up by up to 0.4 eV and the anion's p down by up to 0.6 in the five where those were compared, while another choice of orbitals often changes a share by 10 to 60% of itself."}, "notes": ["Our DFT code projects the states on free atoms' orbitals, made orthogonal by Löwdin's method, and our own script averages over energy, so counts and shares are approximate.", "A shell's centre is the mean energy of the middle 80% of its filled states, over all its element's atoms, and its marks are the means around their 10% and 90% points. Its count includes its share of the bonds, so a formally empty shell has one too.", "What a shell has below the lowest energy that is counted, as in the 2s bands of N, O and F, is left out, so its count can be short.", "Energies are from the valence-band top, and states are counted down to −12 eV. A shell may have gaps between its marks, so its centre is a mean and needn't be a level. Weight in a distant band can pull a mark far out, and the centre too.", "The U lowers the filled states of the shell that it acts on and raises the empty ones, so these figures depend on its size.", "The shares of the highest filled and the lowest empty state are means over any states that are degenerate with them. Those within 0.3 eV can differ, since a flatter band nearby can outweigh that state.", "The rest of the states lies in shells that aren't named, such as most elements' outer s, or in no orbital, as between the atoms. Most metals' empty p shells aren't projected on, so their neighbours' counts and shares take in part of that weight.", "The remaining notes are on the crystal's structure and ground state.", "In our tests on oxides, the gap in r²SCAN with a U missed measured ones by 0.5 eV on average, and was about as often too wide as too narrow.", "r²SCAN+U can choose the wrong magnetic order, or give one to a crystal that really has none."], "caution": "The crystal's structure or ground state is in some doubt; see the notes after the results.", "values": {"filled_shells": {"V 3d": {"electrons_per_atom": 3.1, "centre_eV": -2.51, "lower_mark_eV": -6.3, "upper_mark_eV": -0.2}, "Si 3p": {"electrons_per_atom": 0.9, "centre_eV": -7.05, "lower_mark_eV": -9.0, "upper_mark_eV": -4.9}, "O 2p": {"electrons_per_atom": 5.2, "centre_eV": -5.13, "lower_mark_eV": -8.1, "upper_mark_eV": -3.2}}, "shares_within_0.3_eV_of_the_valence_band_top_percent": {"V 3d": 76, "O 2p": 22, "the rest": 2}, "shares_within_0.3_eV_of_the_conduction_band_bottom_percent": {"V 3d": 83, "O 2p": 13, "the rest": 3}, "shares_of_the_highest_filled_state_percent": {"V 3d": 68, "O 2p": 30, "the rest": 2}, "shares_of_the_lowest_empty_state_percent": {"V 3d": 88, "O 2p": 10, "the rest": 2}, "other_spins_edge_below_the_valence_band_top_eV": 2.46, "other_spins_edge_above_the_conduction_band_bottom_eV": 0.93, "top_and_bottom_have_opposite_spins": false}, "structure": {"cell": {"a": 16.632, "b": 7.571, "c": 9.795, "beta": 123.67}, "sites": [["Mg", "4e", 0, 0.3937, 0.25], ["Mg", "8f", 0.1737, 0.0975, 0.3967], ["V", "4a", 0, 0, 0], ["V", "4e", 0, 0.8055, 0.25], ["Si", "8f", 0.1194, 0.3584, 0.1016], ["Si", "8f", 0.1824, 0.2802, 0.7073], ["O", "8f", 0.0483, 0.412, 0.9125], ["O", "8f", 0.0703, 0.2268, 0.1709], ["O", "8f", 0.0804, 0.0362, 0.9206], ["O", "8f", 0.1022, 0.1434, 0.6894], ["O", "8f", 0.1549, 0.4781, 0.7338], ["O", "8f", 0.1996, 0.2892, 0.5611], ["O", "8f", 0.2179, 0.2812, 0.1248]], "relaxed_in": "r²SCAN+U (U = 1 eV on V)", "starting_structure": "a calculated one from the Materials Project"}, "ground_state": {"method": "r²SCAN+U", "program": "our DFT code", "energy_above_hull_meV_per_atom": 92, "magnetic_order": "ferromagnetic", "kind_of_order_is_decided_in_this_method": false}, "notes_on_the_results": {"notes": ["The remaining notes are on the crystal's structure and ground state.", "The magnetic order is undecided, since the lowest states are too close to rank with confidence.", "The electrons with a U may settle in several states, and this is the lowest that a search found in this cell."]}, "run_times": {"this_property": ["Our DFT code, r²SCAN+U single point with density of states (46 atoms, 5×5×5 k-mesh, 10×10×10 k-mesh for the density of states, spin-polarised): 15 min on 16 vCPUs (Intel Xeon)."]}}